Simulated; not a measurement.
{"property": "capture of carriers at a defect's level", "host": "wurtzite GaN", "formula": "GaN", "space_group": "P6_3mc", "defect": "As on a site of N next to Fe on a site of Ga", "symbol": "As_N–Fe_Ga", "level": "(+1/0)", "series": ["Capture at the levels of As_N–Fe_Ga in wurtzite GaN", "Capture at the (+1/0) level of As_N in wurtzite GaN, alone and with a neighbouring defect", "Capture at the (+1/0) level of Fe_Ga in wurtzite GaN, alone and with a neighbouring defect"], "method": "Every value is calculated by DFT, and not measured, in our plane-wave PAW DFT code. Each is under its method's name: the screened hybrid HSE06; DD-r²SCAN, which is r²SCAN with a share of 1/ε∞ = 0.184 of unscreened exact exchange; the middle-range hybrid HISS; or plain r²SCAN, whose gap is too narrow. The cell has 156 sites, on r²SCAN's lattice, with one mean-value k-point and smooth cutoffs centred on 480 eV (HSE06 and HISS) and 510 eV (DD-r²SCAN and r²SCAN). Each charge's start came from a search of many sites, shapes and spins in r²SCAN and HSE06, on an earlier build. HSE06 relaxed those starts. To find two states that a downhill path joins, one charge's structure is then given the other charge and relaxed. Each method relaxed both states at those spins, and followed each along the line through the minima, with closed shells kept unpolarised. Lower electronic states were searched for at both minima's structures, and not at the other points. The points take a looser SCF tolerance than the default, which moved a test's energy by under 0.2 meV. Where the carrier leaves its orbital on the defect, the difference of the two curves is extended as a straight line. Levels have Kumagai and Oba's correction (Phys. Rev. B 89, 195205), and count from that method's own band edges. The ions beyond the cell are added, as a second vibration that a point charge displaces, to the relaxation energies, Huang–Rhys factors, light, barriers and cross-sections. Cross-sections follow Alkauskas, Yan and Van de Walle (Phys. Rev. B 90, 075202), on each method's anharmonic curves. All take HSE06's electron–phonon coupling with the bands within 26 meV of the edge, uncorrected for the cell's charge, and a point charge's Sommerfeld factor at HSE06's harmonic mean mass. That analysis is by our own code. There is no spin–orbit coupling, dispersion term, vibrational entropy or narrowing of the gap by vibrations.", "lab_check": {"result": "This kind missed most of the marks that were set before it was compared with measurements. Only its levels passed. The figures are HSE06's, mostly for Si, Ge and GaN, and no gate oxide or silicon nitride was checked.", "levels": "Passed in HSE06 and DD-r²SCAN, and missed in the other two. 55 of 57 were found, and missed by 0.13 eV on average (10% of the gap), and by up to 0.67. DD-r²SCAN's missed by 0.13, HISS's by 0.18 and r²SCAN's by 0.28. Differences within a host missed by 0.14 eV, which is 90% of their mean size, though those over 0.2 eV had the right sign in 93% of pairs. The only three in oxides (Ga₂O₃ and ZnO) were all about 0.4 eV too shallow (34 to 71% of their depth). HSE06's gaps of GaN and AlN are 8% too narrow, and the other hybrids' 5 to 16% too wide. Oxides' gaps may be further off.", "relaxation_energies": "Missed. 20 were too large by 0.17 eV on average (53% of the measured mean), as an offset and not a factor, and the other hybrids' were larger still. In GaN about 0.07 eV of that comes from how the measured ones are defined. Changes within a host were good to 28%, and those over 0.1 eV had the right sign in 96% of pairs. Ten phonon energies were 37% too low, largely as they leave out the ions beyond the cell.", "light": "Missed. All 16 energies were too low, by 0.45 eV on average (17%; DD-r²SCAN's missed by 12% and HISS's by 11%) and by up to 1.3 in ZnO, though changes over 0.2 eV within a host all had the right sign. Ten widths in GaN were within 11% on average, but their order was unreliable.", "cross_sections": "Missed badly. 30 of 44 got a value. The 16 that release under three times their relaxation energy were off by a median factor of 10, and by up to 10⁵. The other 14 were off by a median factor of about 6,000, and by up to 10¹⁰ or more, nearly all too low, as were all 7 at attractive centres.", "barriers": "Missed. The cross-sections' own had a value for only 11, which missed by 0.02 eV on average, or as much as their size. Of the 16 classical barriers on the curves, 8 were under 0.1 eV, and the rest were 0.12 to 2.3 eV. So a high barrier or a small cross-section here doesn't show that the real capture is slow."}, "known_error": "A random sample, of 69 levels of 25 defects, was repeated in HSE06 in a cell about twice as large, at one k-point. In gaps over 2 eV the levels moved by 0.3% of the gap on average, the relaxation energies by 1.5% of their mean and the barriers by 5% of theirs. In narrower gaps those were 1.3%, 7% and 27%, the last mostly in a few cases. Cross-sections typically moved under twofold, but at worst by over 10⁵ (in Ge). By the later, fuller set of those repeats, about one in nine distances between the minima, and one in seven Huang–Rhys factors, moved by 10% or more. Searching 26 crossings in all coordinates changed their barriers by about 20% of their mean, and lowered 5 by over 0.1 eV. In a small cell, VASP's HSE06 repeated 172 sums of the two relaxation energies to 0.3% of their mean in the wider gaps, and to 0.5% in the narrower. In one more it ended in another electronic state, and was 55% higher. A barrier that rests on an extended curve is rough. Searching 61 defects again, with three times the random moves, found a lower state at 7 of their 183 stable charges (4%).", "definitions": "Q is the mass-weighted distance along the straight line from the higher charge's minimum (x = 0) to the lower's (x = 1). A charge's relaxation energy is its energy at the other's structure above its own minimum. Its phonon energy is from the cell's curvature along Q about that minimum, and its Huang–Rhys factor counts the phonons in its relaxation. A barrier on the curves is the least classical energy at which the two states meet, with the carrier at its band's edge. Tunnelling or a crossing off the line can make a real activation energy far lower, and a repulsive centre's field adds to it. Marcus's is (released − λ)²/4λ, for the mean relaxation energy λ, where the two are within twofold. A capture is inverted if it releases more than the final charge's relaxation energy. Light's energies are vertical ones, between the level and that band's edge. They're given where they lie in the gap and both charges keep the carrier on the defect, and don't show that it glows. A width is at half height, for a Gaussian. It takes one vibration along the line for all those in the cell, and so is narrower than they would give wherever soft and stiff ones both take part. A cross-section is for direct capture by many phonons alone, into one final structure, and is the coefficient over √(3kT/m), with the density-of-states mass. It leaves out capture through excited or hydrogen-like states, other vibrations, Auger capture and light, so a real one can be far larger. The carrier is taken to be in its band, though many oxides trap holes by themselves. A host's atom between the sites, with an empty site beside it, has sometimes just swung aside by about 1 Å, with its bonds whole. A small v is a vacancy.", "band_gap_eV": {"HSE06": 3.21, "DD-r²SCAN": 3.69, "HISS": 4.06, "r²SCAN": 2.36}, "level_above_valence_band_eV": {"HSE06": 1.17, "DD-r²SCAN": 1.32, "HISS": 1.33, "r²SCAN": 0.95}, "distance_between_the_minima_u½Å": {"HSE06": 1.3, "DD-r²SCAN": 1.26, "HISS": 1.27, "r²SCAN": 1.22}, "longest_move_of_an_atom_Å": {"HSE06": 0.06, "DD-r²SCAN": 0.06, "HISS": 0.06, "r²SCAN": 0.06}, "part_of_each_relaxation_energy_from_ions_beyond_the_cell_eV": 0.14, "states": [{"charge": 1, "net_spin_μB": 4, "structure_in_HSE06": "One As lies on a 4-fold site of N, with 1 Fe at 2.29 Å and 3 Ga at 2.32 Å. One Fe lies 0.52 Å from a 4-fold site of Ga, with 3 N at 1.91 Å and 1 As at 2.29 Å. Those two atoms are 2.29 Å apart.", "relaxation_energy_eV": {"HSE06": 0.43, "DD-r²SCAN": 0.43, "HISS": 0.46, "r²SCAN": 0.39}, "phonon_energy_meV": {"HSE06": 37, "DD-r²SCAN": 39, "HISS": 40, "r²SCAN": 37}, "Huang_Rhys_factor": {"HSE06": 9.2, "DD-r²SCAN": 8.9, "HISS": 9.5, "r²SCAN": 8.2}}, {"charge": 0, "net_spin_μB": 5, "structure_in_HSE06": "One As lies on a 4-fold site of N, with 3 Ga at 2.27 Å and 1 Fe at 2.30 Å. One Fe lies 0.48 Å from a 4-fold site of Ga, with 3 N at 1.95 Å and 1 As at 2.30 Å. Those two atoms are 2.30 Å apart.", "relaxation_energy_eV": {"HSE06": 0.44, "DD-r²SCAN": 0.44, "HISS": 0.48, "r²SCAN": 0.41}, "phonon_energy_meV": {"HSE06": 39, "DD-r²SCAN": 40, "HISS": 42, "r²SCAN": 39}, "Huang_Rhys_factor": {"HSE06": 9.3, "DD-r²SCAN": 9.1, "HISS": 9.5, "r²SCAN": 8.5}}], "electron_capture": {"reaction": "As_N–Fe_Ga(+1) + e⁻ → As_N–Fe_Ga(0)", "centre": "attractive", "energy_released_eV": {"HSE06": 2.04, "DD-r²SCAN": 2.37, "HISS": 2.73, "r²SCAN": 1.42}, "barrier_on_the_curves_eV": {"HISS": "over 2.5"}, "Marcus's_barrier_eV": {"HSE06": 1.48, "DD-r²SCAN": 2.15, "HISS": "over 2.5", "r²SCAN": 0.64}, "emitted_light_eV": {"HSE06": 1.6, "DD-r²SCAN": 1.93, "HISS": 2.25, "r²SCAN": 1.01}, "its_width_at_0_K_eV": {"HSE06": 0.37, "DD-r²SCAN": 0.37, "HISS": 0.39, "r²SCAN": 0.36}, "absorbed_light_that_frees_the_carrier_eV": {"HSE06": 2.47, "DD-r²SCAN": 2.8, "HISS": 3.19, "r²SCAN": 1.81}, "doubts_on_the_cross_section": "In HSE06 the capture releases over three times its relaxation energy, where one vibration gives far too little, and other routes usually take over. An attractive centre often captures much faster through its hydrogen-like states.", "direct_multiphonon_cross_section_at_300_K_cm²": {"HSE06": "under 1e-24", "DD-r²SCAN": "under 1e-24", "HISS": "under 1e-24", "r²SCAN": 1.7e-20}, "in_HSE06": {"coupling_eV_per_u½Å": 0.0048, "coupling_taken_at": "As_N–Fe_Ga(0)", "Sommerfeld_factor_at_300_K": 7.4}}, "hole_capture": {"reaction": "As_N–Fe_Ga(0) + h⁺ → As_N–Fe_Ga(+1)", "centre": "neutral", "energy_released_eV": {"HSE06": 1.17, "DD-r²SCAN": 1.32, "HISS": 1.33, "r²SCAN": 0.95}, "Marcus's_barrier_eV": {"HSE06": 0.31, "DD-r²SCAN": 0.45, "HISS": 0.39, "r²SCAN": 0.18}, "emitted_light_eV": {"HSE06": 0.74, "DD-r²SCAN": 0.89, "HISS": 0.87, "r²SCAN": 0.55}, "its_width_at_0_K_eV": {"HSE06": 0.36, "DD-r²SCAN": 0.36, "HISS": 0.38, "r²SCAN": 0.35}, "absorbed_light_that_frees_the_carrier_eV": {"HSE06": 1.61, "DD-r²SCAN": 1.76, "HISS": 1.8, "r²SCAN": 1.36}, "doubts_on_the_cross_section": "The coupling along the line is very weak, as it is where symmetry forbids it, so other vibrations, or a band just past the edge, may carry the capture.", "direct_multiphonon_cross_section_at_300_K_cm²": {"HSE06": 4.6e-21, "DD-r²SCAN": 4.2e-22, "HISS": 9.9e-22, "r²SCAN": 4.4e-20}, "its_range_among_the_hybrids_in_decades": 1.0, "in_HSE06": {"coupling_eV_per_u½Å": 0.0006, "coupling_taken_at": "As_N–Fe_Ga(+1)", "Sommerfeld_factor_at_300_K": 1.0, "coefficient_at_300_K_cm³_per_s": 4.6e-14, "cross_section_cm²": {"150 K": 2.9e-21, "450 K": 9.3e-21}, "its_activation_energy_near_300_K_eV": 0.03}}, "agreement_between_methods": {"the_level_lies": {"in the gap's lower half": "HSE06, DD-r²SCAN, HISS and r²SCAN"}, "the_lower_barrier_on_the_curves_is": {"the hole's": "HSE06, DD-r²SCAN, HISS and r²SCAN"}, "the_electron's_capture_is": {"inverted": "HSE06, DD-r²SCAN, HISS and r²SCAN"}, "the_hole's_capture_is": {"inverted": "HSE06, DD-r²SCAN, HISS and r²SCAN"}, "range_of_λ_among_the_hybrids_as_percent_of_its_mean": 7}, "atoms_in_HSE06": {"orbital_that_takes_the_carrier": "By Löwdin's projections at x = 0.5 and one k-point, which can make like atoms differ, it has 48% on As1 (mostly p), 11% on Fe1 (mostly d), 6% on N1 (mostly p), 6% on N2 (mostly p) and 6% on N3 (mostly p), and 3% on the half of the atoms that is furthest from the defect.", "bonds_and_near_distances_that_change_most_Å_from_+1_to_0": ["Ga3–As1 2.316 → 2.271", "Ga2–As1 2.316 → 2.271", "Ga1–As1 2.316 → 2.271", "Ga6–N3 1.978 → 1.936", "Ga4–N2 1.978 → 1.936", "Ga5–N1 1.977 → 1.936"], "columns": "atom | place at x = 0, in Å from the defect's middle | move to x = 1, in Å | moments at x = 0 and 1, in μB | Bader charges likewise", "nearest_atoms": ["As1 | 0.00 0.00 1.15 | 0.00 0.00 0.05 | -0.16 0.18 | -0.67 -0.98", "Fe1 | 0.00 0.00 -1.15 | 0.00 0.00 0.04 | 3.58 3.91 | 1.36 1.42", "N1 | 1.65 0.95 -1.30 | 0.03 0.01 -0.05 | 0.12 0.15 | -1.62 -1.67", "N2 | 0.00 -1.90 -1.30 | 0.00 -0.03 -0.05 | 0.12 0.15 | -1.62 -1.67", "N3 | -1.65 0.95 -1.30 | -0.03 0.01 -0.05 | 0.12 0.15 | -1.62 -1.67", "Ga1 | 0.00 -2.15 2.02 | 0.00 0.04 0.03 | 0.00 0.03 | 1.52 1.49", "Ga2 | -1.86 1.07 2.02 | 0.04 -0.02 0.03 | 0.00 0.03 | 1.52 1.49", "Ga3 | 1.86 1.07 2.02 | -0.04 -0.02 0.03 | 0.00 0.03 | 1.52 1.49", "Ga4 | 0.00 -1.89 -3.28 | 0.00 0.01 -0.01 | 0.01 0.02 | 1.68 1.68", "Ga5 | 1.64 0.95 -3.28 | 0.00 0.00 -0.01 | 0.01 0.02 | 1.68 1.68", "Ga6 | -1.64 0.94 -3.28 | 0.00 0.00 -0.01 | 0.01 0.02 | 1.68 1.68"]}, "curves_in_HSE06": {"columns": "x | Q in u½Å | the cell's energy in eV above its own minimum, of As_N–Fe_Ga(+1) | of As_N–Fe_Ga(0). Brackets mark a point that the curve leaves out, as one charge's electrons are changing their state there or before it, and a dash one that wasn't obtained.", "points": ["-3.09 | -4.02 | 2.592 | 4.710", "-2.25 | -2.93 | 1.394 | 3.040", "-1.46 | -1.90 | 0.596 | 1.777", "-0.70 | -0.91 | 0.139 | 0.861", "0.00 | 0.00 | 0.000 | 0.301", "0.25 | 0.32 | 0.018 | 0.170", "0.50 | 0.65 | 0.071 | 0.076", "0.75 | 0.97 | 0.160 | 0.019", "1.00 | 1.30 | 0.285 | 0.000", "1.68 | 2.18 | 0.801 | 0.142", "2.39 | 3.10 | 1.621 | 0.603", "3.11 | 4.04 | (2.663) | 1.403", "3.86 | 5.02 | – | 2.602"]}, "host_crystal": {"primitive_cell_Å": ["3.1839 0.0000 0.0000", "-1.5920 2.7574 0.0000", "0.0000 0.0000 5.1846"], "supercell_matrix": [[3, -1, 1], [-2, -3, 2], [1, -2, -2]], "nearest_image_Å": 12.6, "means_over_directions_in_r²SCAN": {"optical_permittivity": 5.43, "static_permittivity": 9.95, "mean_longitudinal_optical_phonon_meV": 91}, "masses_of_one_band_and_valley_in_HSE06": {"electron": {"density_of_states": 0.2, "harmonic_mean": 0.2}, "hole": {"density_of_states": 1.4, "harmonic_mean": 0.51}}}, "run_times": ["HSE06 relaxation and search for lower electronic states in our DFT code, 3 runs (156 atoms): 25 to 36 s each on one H100.", "HSE06 in our DFT code: both charges' relaxations, the points of both curves, and the searches for lower electronic states (156 atoms): 266 s on one H100.", "HSE06 relaxation of the perfect supercell, and band edges in the primitive cell, in our DFT code (156 atoms): 19 s on one H200.", "HSE06 electron–phonon couplings with the band edges in our DFT code (156 atoms): 153 s on one H100.", "DD-r²SCAN in our DFT code: both charges' relaxations, the points of both curves, and the searches for lower electronic states (156 atoms): 280 s on one H100.", "DD-r²SCAN relaxation of the perfect supercell, and band edges in the primitive cell, in our DFT code (156 atoms): 17 s on one H200.", "HISS in our DFT code: both charges' relaxations, the points of both curves, and the searches for lower electronic states (156 atoms): 305 s on one H100.", "HISS relaxation of the perfect supercell, and band edges in the primitive cell, in our DFT code (156 atoms): 28 s on one H200.", "r²SCAN in our DFT code: both charges' relaxations, the points of both curves, and the searches for lower electronic states (156 atoms): 1,700 s on 32 vCPUs (AMD EPYC 9755).", "r²SCAN relaxation of the perfect supercell, and band edges in the primitive cell, in our DFT code (156 atoms): 12 s on one H200."]}